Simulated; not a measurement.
{"formula": "TiWFe4", "space_group": "F-43m", "property": "plasma frequency and Fermi velocity", "method": {"name": "r²SCAN", "program": "The DFT code and BoltzTraP2 26.3.1", "known_error": "In our tests on 28 metals, its plasma frequencies missed the measured ones by 13% in the median and were mostly too high, most of all in the magnets Fe and FeSn, at 1.7 and 2.6 times the measured."}, "notes": ["BoltzTraP2 interpolated the bands from 104 irreducible k-points. The sums over the Fermi surface are at 300 K, without spin–orbit coupling. The plasma frequency is Drude's, unscreened. All electrons are taken to have one mean free path λ, which isn't calculated. Correlations that make electrons heavier are left out.", "These are the figures of the magnetic order that is given, and can change much with that order.", "The remaining notes are on the crystal's structure and ground state.", "r²SCAN puts the magnetic metals Cr, Fe and Co too low in energy beside many of their compounds, so one that has been made can seem unstable, most of all where that element is among its competing phases.", "r²SCAN can give a metal moments that are too large, or that the real one lacks, and can choose the wrong order."], "structure": {"cell": {"a": 6.77}, "sites": [["Ti", "4a", 0, 0, 0], ["W", "4c", 0.25, 0.25, 0.25], ["Fe", "16e", 0.6247, 0.6247, 0.6247]], "relaxed_in": "r²SCAN", "starting_structure": "a calculated one from the Alexandria database"}, "values": {"plasma_frequency_eV": 3.67, "rms_fermi_velocity_1e5_m_per_s": 2.41, "resistivity_times_mean_free_path_1e-16_ohm_m2": 9.76, "spin_polarisation_of_current_percent": -12}, "ground_state": {"method": "r²SCAN", "program": "dft", "energy_above_hull_meV_per_atom": 133, "magnetic_order": "ferromagnetic"}, "notes_on_the_results": {"notes": ["The mean plasma frequency is 2.43 eV for the majority spin and 2.75 eV for the minority spin, which add in squares. In these sums the two spins have 0.86 and 0.28 states per eV and atom, with root-mean-square velocities of 1.84 and 3.62 × 10⁵ m/s. With one relaxation time, the current's spin polarisation is 12%, in favour of the minority spin."]}, "run_times": {"this_property": ["r²SCAN single point with band energies, 2 runs (6 atoms, 12×12×12 k-mesh, spin-polarised): 28 s (bands at 45 k-points) and 35 s (bands at 104 k-points) on 4 vCPUs (AMD EPYC).", "r²SCAN single point with band energies (6 atoms, 12×12×12 k-mesh, bands at 320 k-points, spin-polarised): 13 s on 16 vCPUs (AMD EPYC).", "BoltzTraP2, band interpolation and Boltzmann transport, 2 runs (6 atoms): 6 s (11 bands, 45 irreducible k-points) and 6 s (12 bands, 104 irreducible k-points) on 4 vCPUs (Intel Xeon).", "Together these used 8.5 vCPU-minutes."]}}